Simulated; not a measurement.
{"formula": "Cd5TeS4", "space_group": "I-4m2", "property": "vacancy", "of": {"defect": "Te vacancy", "charge": 0}, "method": {"name": "r²SCAN+rVV10 supercell, relaxed in a fixed cell", "program": "dft", "known_error": "In 25 pure metals the vacancy's energy was 0.3 eV from the measured one on average and up to 1.1 eV off, and five vacancies other than O's in compounds with a gap were 0.2 to 1.1 eV too low; no alloy or metallic compound was checked, and of magnetic compounds only two oxides, whose O vacancies were 0.3 and 0.9 eV too high."}, "notes": ["It is in a supercell of 90 atoms that repeats every 12.8 Å.", "In the compound the chemical potential of Te is at most its element's, and wherever it is lower, the vacancy costs less by as much.", "Only the neutral defect was calculated, though in a crystal with a gap a charged one may cost less.", "The values leave out spin–orbit coupling.", "The remaining notes are on the crystal's structure and ground state.", "Without spin–orbit coupling, a narrow gap in r²SCAN+rVV10 of a compound of Sb, Te, Hg or Tl can be too wide as well as too narrow.", "With spin–orbit coupling a gap in r²SCAN+rVV10 is usually too narrow, so it needn't be nearer the real one than the gap without."], "caution": "Some of these results are doubtful; see the notes after them.", "values": {"formation_energy_with_its_atom_put_in_its_element_eV": 2.31, "the_same_with_no_atom_moved_eV": 3.07, "element_as": "trigonal Te (space group P3_121)", "change_of_net_moment_muB": 0.0}, "structure": {"cell": {"a": 4.256, "c": 29.538}, "sites": [["Cd", "2a", 0, 0, 0], ["Cd", "4e", 0, 0, 0.1896], ["Cd", "4e", 0, 0, 0.4056], ["Te", "2c", 0, 0.5, 0.25], ["S", "4f", 0, 0.5, 0.0472], ["S", "4f", 0, 0.5, 0.6418]], "relaxed_in": "r²SCAN+rVV10", "starting_structure": "a calculated one from the Materials Project"}, "ground_state": {"method": "r²SCAN+rVV10", "program": "dft", "energy_above_hull_meV_per_atom": 23, "magnetic_order": "none"}, "notes_on_the_results": {"notes": ["In the unrelaxed cell, electrons or holes crowd the bands, for which our own rough estimate has taken 0.41 eV off. Without such corrections, relaxing gains 1.18 eV.", "Relaxing moves the nearest atoms: 4 Cd by between 0.78 Å inwards and 0.22 Å outwards. The distances that shorten by 0.4 Å or more, to under 3.6 Å, are 1 Cd–Cd from 4.26 to 2.94 Å and 2 Cd–Cd from 4.67 to 3.29 Å.", "The crystal's gap in r²SCAN+rVV10 is 0.90 eV, and the vacancy leaves no level deep in it, and no free electrons or holes. Its filled levels lie in the valence band or near it, so any electrons that it frees lie that low, which doesn't rule out a deep donor.", "A learned potential (PET-OMat) gave DFT its first guess. It also pushed the atoms around this vacancy to look for other minima, and the lowest that it reached in that way led DFT to the form that counts. Such a search can miss a still lower one. Also relaxed: the same site from its first guess, 0.03 eV higher (its largest move is Cd's 0.67 Å and its shortest new contact is Cd–Cd at 3.18 Å).", "The remaining notes are on the crystal's structure and ground state.", "Learned potentials relaxed some other structures of this formula and put them higher, and DFT didn't calculate them, so one may still be lower."]}, "run_times": {"this_property": ["The learned potential PET-OMat, relaxations of a supercell with a vacancy (89 atoms, 1 defect position): 79 s on 16 vCPUs (AMD EPYC).", "r²SCAN+rVV10 relaxation in a fixed cell, 4 runs (9 k-points): from 35 s (89 atoms, 4 steps) to 2.3 min (90 atoms, 5 steps) on 16 vCPUs, summing to 6.5 min.", "r²SCAN+rVV10 single point, 9 runs (89 atoms): from 42 s (9 k-points) to 2.0 min (9 k-points, spin-polarised) on 16 vCPUs (Intel Xeon), summing to 13 min.", "r²SCAN+rVV10 single point (10 atoms, 81 k-points): 14 s on 4 vCPUs (Intel Xeon 6975P-C).", "Together these used 5.7 vCPU-hours.", "Its runs, timed or not, include those on the perfect crystal, but not any shared ones behind its element's energy."]}}